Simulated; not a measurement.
{"formula": "CrTiVO6", "space_group": "P4_2nm", "property": "relaxed structure and formation energy", "method": {"name": "r²SCAN+U (U = 1 eV on Cr, 1.4 eV on Ti and 1 eV on V)", "program": "dft", "known_error": "On oxides and halides with a U in our tests, it missed measured formation enthalpies by 0.03 eV per atom and volumes by 1% on average. Its competing phases and elements may have used any of our builds. Put on one zero, their energies agreed within 0.13 meV per atom in nine of ten, but about one magnetic run in fifty ended in another state."}, "notes": ["A learned potential took the relaxation's first steps, and DFT finished it. No distortion of lower symmetry was looked for, except any that an order of spins or orbitals brings, so the crystal may be unstable against one.", "The hull is built from a list of measured and predicted phases of these elements, in the same method. Most of those were relaxed by a learned potential and then loosely by DFT, which in a few left the potential's cell as it was.", "The energies of the metals with a U, and of O₂, F₂ and Cl₂, each have a shift that is fitted to measured formation enthalpies.", "A label such as O1 counts that element's sites, in the structure's order.", "The formation energy is relative to Cr's fitted energy, Ti's fitted energy, V's fitted energy and O₂'s fitted energy.", "Our list of phases has no other structure of this formula, so none was compared.", "In our tests on oxides, the gap in r²SCAN with a U missed measured ones by 0.5 eV on average, and was about as often too wide as too narrow.", "r²SCAN+U can choose the wrong magnetic order, or give one to a crystal that really has none."], "structure": {"cell": {"a": 4.545, "c": 8.716}, "sites": [["Cr", "2a", 0, 0, 0], ["Ti", "2a", 0, 0, 0.3275], ["V", "2a", 0, 0, 0.6636], ["O", "4c", 0.1932, 0.1932, 0.511], ["O", "4c", 0.1927, 0.1927, 0.8279], ["O", "4c", 0.2019, 0.2019, 0.1706]], "relaxed_in": "r²SCAN+U (U = 1 eV on Cr, 1.4 eV on Ti and 1 eV on V)", "before_relaxation": {"source": "a calculated one from the Alexandria database", "space_group": "P4_2nm", "cell": {"a": 4.624, "c": 8.817}, "sites": [["Cr", "2a", 0, 0, 0], ["Ti", "2a", 0, 0, 0.3273], ["V", "2a", 0, 0, 0.6649], ["O", "4c", 0.1911, 0.1911, 0.5083], ["O", "4c", 0.1934, 0.1934, 0.8255], ["O", "4c", 0.2014, 0.2014, 0.1723]]}}, "values": {"formation_energy_eV_per_atom": -2.627, "energy_above_hull_meV_per_atom": 52, "band_gap_eV": 0.74, "gap_is_direct": false, "least_direct_gap_eV": 0.88, "density_g_per_cm3": 4.55, "volume_Å3_per_atom": 10.0, "magnetic_order": "ferromagnetic", "kind_of_order_is_decided_in_this_method": true, "net_moment_μB_per_formula_unit": 3.0, "dimensions_of_bonding": 3, "is_polar": true, "nearest_neighbours_Å": {"V–O": 1.82, "Ti–O": 1.89, "Cr–O": 1.95}, "neighbours": {"Cr": "6 O (2 at 1.95 and 4 at 1.97 Å) [CrO₆ octahedron, angles 79 to 99°]", "Ti": "6 O (2 at 1.89, 2 at 1.98 and 2 at 2.02 Å) [TiO₆ octahedron, angles 76 to 99°]", "V": "6 O (2 at 1.82, 2 at 1.89 and 2 at 1.92 Å) [VO₆ octahedron, angles 82 to 96°]", "O1": "1 V at 1.82 Å, 1 Cr at 1.97 Å and 1 Ti at 2.02 Å", "O2": "1 V at 1.89 Å, 1 Cr at 1.95 Å and 1 Ti at 1.98 Å", "O3": "1 Ti at 1.89 Å, 1 V at 1.92 Å and 1 Cr at 1.97 Å"}, "shortest_distances_of_other_pairs_Å": {"Cr–Ti": 2.85, "Ti–V": 2.93, "Cr–V": 2.93}, "lowest_mixture_of_other_formulas": [{"formula": "CrVO4", "space_group": "Cmcm", "share_of_atoms": 0.667, "formation_energy_eV_per_atom": -2.367, "structure_is_from": "the Materials Project"}, {"formula": "TiO2", "space_group": "I4_1/amd", "share_of_atoms": 0.333, "formation_energy_eV_per_atom": -3.301, "structure_is_from": "the Materials Project"}], "energy_above_that_mixture_meV_per_atom": 52}, "notes_on_the_results": {"notes": ["Through its 6 O, Cr shares edges with 1 Ti and 1 V, and corners with 4 Ti and 4 V. Through its 6 O, Ti shares edges with 1 Cr and 1 V, and corners with 4 Cr and 4 V. Through its 6 O, V shares edges with 1 Cr and 1 Ti, and corners with 4 Cr and 4 Ti.", "The TiO₂ in the mixture lies 8 meV per atom below its usual form, which is in space group P4_2/mnm (COD 9001681).", "Occupations of the d shells' natural orbitals, out of 1 for each spin, with U = 1 eV on Cr and 1.4 eV on Ti and 1 eV on V: Cr, majority 0.97, 0.95, 0.94, 0.33, 0.30 and minority 0.26, 0.24, 0.10 × 2, 0.08; Ti, majority 0.30, 0.29, 0.19, 0.17, 0.14 and minority 0.30, 0.28, 0.16 × 2, 0.13; V, majority 0.39, 0.37, 0.34 × 2, 0.23 and minority 0.38, 0.35, 0.24, 0.23, 0.20.", "The band gap is indirect, from a point near k = (0.5, 0.5, 0.24) to Γ. Both edges of the gap belong to the majority spin. The least direct gap within one spin lies at a point near k = (0.5, 0.5, 0.15). Here k is in the reciprocal axes of the conventional cell."]}, "run_times": {"relaxation_and_ground_state": ["The learned potential PET-OMat, first guess at the structure, which DFT may not use (18 atoms): 9 s on 4 vCPUs (AMD EPYC).", "r²SCAN+U single point, 7 runs (18 atoms): from 17 s (100 k-points, light settings) to 29 s (192 k-points, spin-polarised) on 4 vCPUs (AMD EPYC), summing to 2.8 min.", "r²SCAN+U single point, 8 runs (spin-polarised): from 16 s (18 atoms, 256 k-points) to 67 s (36 atoms, 128 k-points) on 16 vCPUs (AMD EPYC), summing to 4.0 min.", "r²SCAN+U relaxation, 2 runs (18 atoms, 100 k-points, spin-polarised): 28 s (8 steps) and 32 s (6 steps) on 16 vCPUs (AMD EPYC).", "r²SCAN+U single point with band energies, 3 runs (18 atoms, 256 k-points, spin-polarised): from 18 s (bands at 25 k-points) to 32 s (bands at 87 k-points) on 16 vCPUs (AMD EPYC), summing to 69 s.", "Together these used 1.8 vCPU-hours."]}}